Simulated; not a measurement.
{"formula": "KPaS2", "space_group": "R-3m", "property": "plasma frequency and Fermi velocity", "method": {"name": "r²SCAN+rVV10", "program": "The DFT code and BoltzTraP2 26.3.1", "known_error": "In our tests on 28 metals, its plasma frequencies missed the measured ones by 13% in the median and were mostly too high, most of all in the magnets Fe and FeSn, at 1.7 and 2.6 times the measured."}, "notes": ["BoltzTraP2 interpolated the bands from 757 irreducible k-points. The sums over the Fermi surface are at 300 K, without spin–orbit coupling, averaged over magnetic domains. The plasma frequency is Drude's, unscreened. All electrons are taken to have one mean free path λ, which isn't calculated. Correlations that make electrons heavier are left out.", "In reality an actinide's 5f bands are much changed by spin–orbit coupling and by correlation, which are left out, so these figures are only a rough guide wherever those bands reach the Fermi level.", "These are the figures of the magnetic order that is given, and can change much with that order.", "The remaining notes are on the crystal's structure and ground state.", "Few compounds of Pa have been made, so a missing competing phase is likelier than usual.", "A partly filled 5f shell has several states in r²SCAN, and a calculation can end in one that is up to 0.1 eV per atom above the lowest, with another gap and another ranking of the magnetic orders.", "r²SCAN puts the filled 5f levels of protactinium too high and the empty ones too low, which can close a gap.", "r²SCAN+rVV10 can give a metal moments that are too large, or that the real one lacks, and can choose the wrong order."], "caution": "The crystal's structure or ground state is in some doubt; see the notes after the results.", "structure": {"cell": {"a": 3.984, "c": 22.414}, "sites": [["K", "3a", 0, 0, 0], ["Pa", "3b", 0, 0, 0.5], ["S", "6c", 0, 0, 0.2378]], "relaxed_in": "r²SCAN+rVV10", "starting_structure": "a calculated one from the Open Quantum Materials Database"}, "values": {"plasma_frequency_eV": 1.25, "rms_fermi_velocity_1e5_m_per_s": 1.79, "resistivity_times_mean_free_path_1e-16_ohm_m2": 58.1, "lowest_plasma_frequency_eV": 0.22, "highest_plasma_frequency_eV": 1.53, "resistivity_times_mean_free_path_along_best_axis_1e-16_ohm_m2": 39.2, "resistivity_times_mean_free_path_along_worst_axis_1e-16_ohm_m2": null}, "ground_state": {"method": "r²SCAN+rVV10", "program": "dft", "energy_above_hull_meV_per_atom": 70, "magnetic_order": "antiferromagnetic"}, "notes_on_the_results": {"notes": ["The plasma frequency is 1.53 eV in the ab plane and 0.22 along c, with a root mean square of 1.25. On their own k-mesh, these sums have 0.48 states per eV and atom at the Fermi level.", "The resistivity times λ is 39.2 × 10⁻¹⁶ Ω m² in the ab plane and 1600 along c, with a harmonic mean of 58.1. A product of over 999 isn't given as a value, since it is only rough, and the k-mesh's noise can make it far too low.", "The remaining notes are on the crystal's structure and ground state.", "The ground state's moments on protactinium are the spins alone, without the orbital moments that spin–orbit coupling brings. The real moments on protactinium, and their order, may be quite different, or they may vanish.", "A distortion to a lower symmetry strains the crystal by up to 1.1%, which is averaged out in the structure that is given."]}, "run_times": {"this_property": ["r²SCAN+rVV10 single point with band energies, 5 runs (8 atoms, 507 k-points, spin-polarised): from 14 s (bands at 107 k-points) to 33 s (bands at 320 k-points) on 16 vCPUs, summing to 2.0 min.", "BoltzTraP2, band interpolation and Boltzmann transport, 3 runs (8 atoms, 8 bands): from 2 s (107 irreducible k-points) to 5 s (757 irreducible k-points) on 4 vCPUs (AMD EPYC), summing to 10 s.", "Together these used 33 vCPU-minutes."]}}